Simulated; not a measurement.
{"formula": "PrAs", "space_group": "Fm-3m", "property": "relaxed structure and ground state", "method": {"name": "RPBE", "program": "our DFT code", "in_general": "The crystal is relaxed with density functional theory in our DFT code, a plane-wave PAW code, using RPBE, a GGA functional, with spin. DFT starts from a learned potential's guess (PET-MAD or PET-OMat) where that lies near the starting structure, and from the starting structure too where the guess goes far. A few collinear magnetic orders are tried wherever a moment survives, and the relaxation keeps the starting symmetry unless such an order lowers it. All this is at 0 K, for perfectly ordered crystals, without zero-point energy, spin–orbit coupling, a Hubbard U or long-range dispersion forces.", "caveats": ["Holding 4f in the core can leave false steps in formation energy against La and Lu, which keep it in the valence. We haven't measured them in RPBE. A frozen 4f shell overstates the lanthanides' contraction. In our r²SCAN tests against measured cells, insulators' volumes were typically 2% too large with Pr or Nd and 1 to 2% too small with Dy to Tm, against 0.5% too large with Y, La or Lu.", "Our PAW files hold the 4f electrons of Pr in the core, as those of a trivalent ion, so its 4f moments and levels are left out unless a method treats that shell by name."]}, "notes": ["Pr is calculated as trivalent, with its 4f electrons held in the core, so their moment and levels are left out. Its PAW file is pslibrary's, regenerated by Quantum ESPRESSO 7.5's atomic code with an added f projector that was set by agreement with VASP.", "Holding 4f in the core can leave false steps in formation energy against La and Lu, which keep it in the valence. We haven't measured them in RPBE. A frozen 4f shell overstates the lanthanides' contraction. In our r²SCAN tests against measured cells, insulators' volumes were typically 2% too large with Pr or Nd and 1 to 2% too small with Dy to Tm, against 0.5% too large with Y, La or Lu."], "values": {"volume_Å3_per_atom": 28.97, "density_g_per_cm3": 6.19, "formation_energy_eV_per_atom": -1.456, "band_gap_eV": 0.0, "magnetic_order_without_4f_moments": "none"}, "structure": {"cell": {"a": 6.143}, "sites": [["Pr", "4a", 0, 0, 0], ["As", "4b", 0.5, 0.5, 0.5]], "relaxed_in": "RPBE", "starting_structure": "a measured one from the Crystallography Open Database", "before_relaxation": {"space_group": "Fm-3m", "cell": {"a": 5.997}, "sites": [["Pr", "4a", 0, 0, 0], ["As", "4b", 0.5, 0.5, 0.5]]}}, "measured": ["Measured at an unlisted temperature: a = 5.997 Å (Wyckoff, Crystal Structures, volume 1, 1963; COD 9008698). The relaxed volume is 7.5% larger."], "notes_on_the_results": {"notes": ["Relaxed PrAs: space group Fm-3m, 2 atoms in the primitive cell, 28.97 Å³ per atom, 6.19 g/cm³", "Neighbours: Pr has 6 As at 3.07 Å [PrAs₆ octahedron]. As has 6 Pr at 3.07 Å.", "Formation energy: −1.456 eV per atom, from double hcp Pr (space group P6_3/mmc) and grey As (space group R-3m).", "Magnetism: no moments. No lower state came from starting with parallel spins. Pr's 4f moment is left out, since its 4f electrons are held in the core.", "Band gap (RPBE): none, so it is a metal. Its electrons could fill whole bands, but these overlap the next by at least 0.74 eV. The density of states at the Fermi level, averaged over about 0.1 eV, is 0.11 per eV per atom."]}, "run_times": {"this_calculation": ["Our DFT code, RPBE single point, 4 runs (2 atoms): from 1 s (6×6×6 k-mesh, spin-polarised) to 3 s (1,024 k-points, spin-polarised, light settings) on 4 vCPUs (AMD EPYC), summing to 8 s.", "Our DFT code, RPBE relaxation, 2 runs (2 atoms): 5 s (15×15×15 k-mesh, 2 steps) and 7 s (12×12×12 k-mesh, 5 steps) on 4 vCPUs (AMD EPYC).", "Our DFT code, RPBE single point with band energies (2 atoms, 9×9×9 k-mesh, bands at 132 k-points): 2 s on 4 vCPUs (AMD EPYC).", "Together these used 88 vCPU-seconds."]}}